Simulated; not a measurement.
{"formula": "K3(CO3)F", "space_group": "R-3c", "property": "Seebeck coefficient against doping and temperature", "of": {"carriers": "holes"}, "method": {"name": "Boltzmann equation at a constant relaxation time, on HSE06's bands with spin–orbit coupling, as our own script fitted them to its levels and r²SCAN's", "program": "The DFT code and BoltzTraP2 26.3.1", "known_error": "In our only tests with gaps over 1 eV in r²SCAN, on three oxides and TiCoSb, whose gaps reach 2.2 eV, it fell short of all 14 measured coefficients, typically by a third."}, "notes": ["BoltzTraP2 interpolated the bands from 48 k-points that symmetry leaves distinct, and misses further points near the edges by about 1 meV.", "Each mass is that of one parabolic band with as many holes and the same conductivity or Seebeck coefficient.", "The values without an axis are for grains of all orientations side by side.", "While one sign of carrier conducts, the coefficient depends on how the relaxation time changes with energy, and not on its length. The second set of values has scattering in proportion to the density of states, which in doped crystals missed measurements by more, nearly always falling short, and sometimes had the wrong sign.", "The highest power factor is sought among the dopings of 10¹⁷ to 10²¹ per cm³ that give the coefficient the carriers' own sign, and leave the Fermi level within 0.5 eV of the gap.", "Doping only moves the Fermi level in the static crystal's bands, which is crude at 10²¹ per cm³. Phonon drag and polarons are left out, and whether the crystal can be so doped or so heated isn't calculated.", "The remaining notes are on the crystal's structure and ground state.", "The gap in r²SCAN is typically 20 to 30% too narrow, by our tests."], "caution": "Some of these results are doubtful; see the notes after them.", "structure": {"cell": {"a": 7.421, "c": 16.106}, "sites": [["K", "18e", 0.4305, 0, 0.25], ["C", "6a", 0, 0, 0.25], ["O", "18e", 0.8254, 0, 0.25], ["F", "6b", 0, 0, 0]], "relaxed_in": "r²SCAN", "starting_structure": "a measured one from the Crystallography Open Database"}, "values": {"net_doping_per_cm3": [1e+18, 1e+19, 1e+20, 1e+21], "seebeck_coefficient_microvolt_per_K": {"300 K": [710, 512, 315, 127], "600 K": [772, 574, 375, 175], "900 K": [794, 596, 397, 195]}, "seebeck_coefficient_with_scattering_by_density_of_states_microvolt_per_K": {"300 K": [649, 451, 255, 71], "600 K": [733, 534, 336, 136], "900 K": [766, 568, 369, 167]}, "seebeck_coefficient_by_axis_microvolt_per_K": {"a": {"300 K": [710, 512, 315, 126], "600 K": [771, 572, 374, 174], "900 K": [793, 594, 396, 193]}, "c": {"300 K": [713, 515, 318, 131], "600 K": [777, 579, 380, 181], "900 K": [799, 600, 402, 200]}}, "conductivity_over_relaxation_time_1e18_per_ohm_m_s": {"300 K": [0.003, 0.03, 0.3, 2.3], "600 K": [0.0013, 0.013, 0.13, 1.1], "900 K": [0.00076, 0.0076, 0.075, 0.67]}, "conductivity_over_relaxation_time_by_axis_1e18_per_ohm_m_s": {"a": {"300 K": [0.0037, 0.037, 0.36, 2.8], "600 K": [0.0016, 0.016, 0.16, 1.3], "900 K": [0.00092, 0.0092, 0.091, 0.81]}, "c": {"300 K": [0.0017, 0.017, 0.16, 1.3], "600 K": [0.00074, 0.0074, 0.072, 0.62], "900 K": [0.00044, 0.0044, 0.043, 0.39]}}, "fermi_level_below_the_valence_band_top_eV": {"300 K": [-0.16, -0.1, -0.04, 0.03], "600 K": [-0.39, -0.27, -0.15, -0.03], "900 K": [-0.63, -0.45, -0.28, -0.09]}, "conductivity_mass_in_electron_masses": {"300 K": [9.2, 9.3, 9.5, 12], "600 K": [22, 22, 22, 26], "900 K": [37, 37, 37, 42]}, "seebeck_mass_in_electron_masses": {"300 K": [5.4, 5.4, 5.3, 4.9], "600 K": [4.3, 4.3, 4.3, 3.8], "900 K": [3.4, 3.4, 3.4, 3.1]}, "highest_power_factor_over_relaxation_time_1e10_W_per_m_K2_s": {"300 K": 4.4, "600 K": 3.5, "900 K": 2.5}, "doping_at_that_power_factor_per_cm3": {"300 K": 5e+20, "600 K": 8e+20, "900 K": 9e+20}, "seebeck_coefficient_at_that_power_factor_microvolt_per_K": {"300 K": 185, "600 K": 199, "900 K": 205}, "gap_of_these_bands_eV": 5.87}, "ground_state": {"method": "r²SCAN", "program": "dft", "energy_above_hull_meV_per_atom": 3, "magnetic_order": "none"}, "notes_on_the_results": {"notes": ["The holes are so heavy that they may hop rather than move in bands, which the calculation assumes.", "The bands are r²SCAN's, corrected by a fit to HSE06's own levels at 35 k-points. Near the edges the fit misses a point that is left out of it by about 1 meV, on average.", "The bands have a gap of 5.87 eV, against a gap of 4.68 eV in r²SCAN with spin–orbit coupling.", "Within 0.3 eV of their top, the valence bands have maxima at Γ (one valley) and at the zone-boundary point k = (0, 0, 1.5) (one valley, 0.11 eV lower). Here k is in the reciprocal axes of the conventional cell. Valleys with a barrier of under 15 meV between them count as one."]}, "run_times": {"this_property": ["r²SCAN+SOC single point with band energies, 3 runs (16 atoms, 50 k-points): from 8 s (bands at 26 k-points) to 30 s (bands at 46 k-points) on 16 vCPUs, summing to 46 s.", "Gaussian-process model of a hybrid's correction to the bands, 3 runs: 1 to 2 s each on 4 vCPUs (AMD EPYC), summing to 5 s.", "HSE06+SOC single point with band energies, 2 runs (16 atoms, 16 k-points, light settings): 3.1 min (bands at 13 k-points) and 5.8 min (bands at 18 k-points) on 16 vCPUs.", "BoltzTraP2, band interpolation and Boltzmann transport (16 atoms, 3 bands, 48 irreducible k-points): 4 s on 4 vCPUs (AMD EPYC).", "BoltzTraP2, band interpolation and search for valleys (16 atoms, 3 bands, 48 irreducible k-points): 3 s on 4 vCPUs (AMD EPYC).", "Together these used 2.6 vCPU-hours."]}}